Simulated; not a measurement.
{"formula": "Li4PbFeO6", "space_group": "C2", "property": "refractive index and optical absorption", "method": {"name": "r²SCAN+U by independent particles, moved to HSE06's gap, without excitons, local fields, phonons or spin–orbit coupling", "program": "dft", "known_error": "We have no test on magnets, and in our tests on 54 other crystals with direct gaps over 1.2 eV, it missed the refractive index measured below the gap by 3% on average."}, "notes": ["The onsets share the error of HSE06's gap. In our tests on 44 magnetic insulators of 3d metals, HSE06 missed the measured gap, mostly an edge of absorption, by 0.7 eV on average, and was usually too wide.", "The remaining notes are on the crystal's structure and ground state.", "In our tests on oxides, the gap in r²SCAN with a U missed measured ones by 0.5 eV on average, and was about as often too wide as too narrow.", "r²SCAN+U can choose the wrong magnetic order, or give one to a crystal that really has none."], "caution": "Some of these results are doubtful; see the notes after them.", "structure": {"cell": {"a": 5.163, "b": 9.346, "c": 5.09, "beta": 107.3}, "sites": [["Li", "2a", 0, 0, 0], ["Li", "2a", 0, 0.3071, 0], ["Li", "2a", 0, 0.6244, 0], ["Li", "2b", 0, 0.1505, 0.5], ["Pb", "2b", 0, 0.8136, 0.5], ["Fe", "2b", 0, 0.4878, 0.5], ["O", "4c", 0.2256, 0.4878, 0.2786], ["O", "4c", 0.2336, 0.3407, 0.743], ["O", "4c", 0.2338, 0.6439, 0.7443]], "relaxed_in": "r²SCAN+U (U = 2.5 eV on Fe)", "starting_structure": "a calculated one from the Open Quantum Materials Database"}, "values": {"refractive_index_at_long_wavelengths": 2.25, "electronic_permittivity": 5.08, "refractive_index_at_589_nm": 2.22, "refractive_index_at_589_nm_by_polarisation": {"at 50° from b": 1.84, "at 42° from b": 2.23, "at 34° from a": 2.54}, "birefringence_at_long_wavelengths": 0.269, "birefringence_at_589_nm": 0.704, "abbe_number": null, "onset_of_direct_absorption_at_1_per_μm_eV": 1.84, "onset_above_band_gap_eV": 0.13, "onset_of_direct_absorption_at_10_per_μm_eV": 2.78, "direct_absorption_at_589_nm_per_μm": 3.4, "efficiency_of_an_ideal_solar_cell_0.5_μm_thick_by_direct_absorption_percent": 16.0}, "ground_state": {"method": "r²SCAN+U", "program": "dft", "energy_above_hull_meV_per_atom": 36, "magnetic_order": "antiferromagnetic"}, "notes_on_the_results": {"notes": ["Every transition is moved up by 1.08 eV, which makes the least direct gap 1.83 eV, as in HSE06. The band gap in HSE06 is 1.70 eV, and without phonons nothing is absorbed between the two.", "The transition across r²SCAN+U's least direct gap is weak: its Kane energy 2|p|²/m is 0.02 eV, as a mean over polarisations. No transition at that point up to 3.0 eV higher has a mean Kane energy of 1 eV.", "Some polarisation reaches 1 per μm at 1.83 eV, and at 1.98 eV all of them do, a spread of 0.15 eV. The first polarisation lies at 51° from a and the last at 35° from c, 86° apart.", "Up to 9 eV, the mean ε₂, smoothed by 0.1 eV, has peaks of 0.87 at 2.0 eV, 4.0 at 3.1 eV, 4.7 at 4.3 eV and 5.8 at 5.3 eV.", "Light of 589 nm lies above the direct gap, so the index there is the real part of a complex one, which we haven't tested and which can change fast with the wavelength. The mean index rises by 0.1631 from 656 to 486 nm, for an Abbe number of 7.5, which doesn't count, since the crystal absorbs at or near those wavelengths.", "Sunlight (AM1.5G) offers 22.3 mA/cm² above the band gap of 1.70 eV, of which a film 500 nm thick on a mirror, with no reflection at its front, absorbs 12.5 by direct transitions. With only the radiative loss of a perfect absorber with that gap, a film's efficiency would be 16.0%. That is as uncertain as the absorption near the edge.", "The shift exceeds the gap that it corrects, so the strength of the absorption near the edge is uncertain. Where that absorption is strong, the index is uncertain too, even at long wavelengths. In a magnet one shift for all transitions is crude, and those within an ion's own shell, which colour many such crystals, are missing. If p, d or f levels of Pb form a band edge, spin–orbit coupling mixes them, which can brighten a weak or forbidden transition, though not one that parity forbids, and can shrink the spread between polarisations."]}, "run_times": {"this_property": ["HSE06 single point with band energies (24 atoms, 32 k-points, bands at 6 k-points, spin-polarised): 41 s on 16 vCPUs (AMD EPYC).", "r²SCAN+U single point with independent-particle optics (24 atoms, 168 k-points, 42-point k-mesh for the optics, 146 bands, k·p interpolation between the k-points, spin-polarised): 2.9 min on 16 vCPUs (Intel Xeon).", "r²SCAN+U single point with independent-particle optics (24 atoms, 168 k-points, 1 k-point for the optics, 40 empty bands, spin-polarised): 86 s on 16 vCPUs (Intel Xeon).", "Together these used 80 vCPU-minutes."]}}